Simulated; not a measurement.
{"formula": "Cu7Ge", "space_group": "Fm-3m", "property": "surface energy and work function", "of": {"face": "(1 1 0)", "terminations": ["4 Cu, with Cu3Ge at 1.28 Å beneath it as cut", "Cu3Ge, with 4 Cu at 1.28 Å beneath it as cut"]}, "method": {"name": "r²SCAN on a slab", "program": "dft", "known_error": "In our r²SCAN tests, work functions were 0.2 eV too low on average and up to 0.7 (37 faces of 16 crystals), and five elements' mean surface energies within 21% of measurement; compounds' are untested."}, "notes": ["The surface stress is rough: in our test on one face of a metal, it went from 0.8 to 1.9 N/m with the mesh and the thickness.", "The cut breaks 48.5 Cu–Cu (2.56 Å) and 16.2 Cu–Ge (2.56 Å) bonds per nm², for the two new faces together.", "The slab's two sides differ, so its energy and stress are their means, and any pair of numbers is in the order of the terminations.", "The slab is bare and stoichiometric. A learned potential (PET-OMat) chose its cut and starting positions, from which r²SCAN relaxed it, with its middle held. A reconstruction may have been missed, and no other thickness was tried."], "values": {"mean_surface_energy_J_per_m2": 1.56, "work_function_eV": [4.31, 4.46], "mean_tensile_surface_stress_averaged_over_directions_N_per_m": 1.7, "outer_atoms_move_out_from_slab_middle_A": [{"Cu": -0.11}, {"Cu": -0.09, "Ge": 0.0}]}, "structure": {"cell": {"a": 7.241}, "sites": [["Cu", "4a", 0, 0, 0], ["Cu", "24d", 0, 0.25, 0.25], ["Ge", "4b", 0.5, 0.5, 0.5]], "relaxed_in": "r²SCAN", "starting_structure": "a calculated one from the Alexandria database", "slab": {"atoms": 32, "thickness_A": 10.2, "surface_cell": {"a": 5.12, "b": 7.24, "gamma": 90.0}}}, "ground_state": {"method": "r²SCAN", "program": "dft", "energy_above_hull_meV_per_atom": 11, "magnetic_order": "none"}, "notes_on_the_results": {"notes": ["Another cut of this face gives 1.56 J/m²."]}, "run_times": {"this_property": ["The learned potential PET-OMat, first guess at the structure, which DFT may not use (8 atoms): 10 s on 4 vCPUs (AMD EPYC).", "The learned potential PET-OMat, screening and relaxations of candidate slabs, 3 runs (at most 112 atoms): from 23 s (1 face) to 66 s (7 faces) on 16 vCPUs (AMD EPYC), summing to 1.9 min.", "r²SCAN relaxation in a fixed cell, 3 runs (cell with vacuum, 4 steps): from 40 s (24 atoms, 64 k-points) to 6.5 min (32 atoms, 40 k-points) on 4 vCPUs, summing to 7.9 min.", "r²SCAN single point, 6 runs: from 34 s (8 atoms, 1,936 k-points) to 4.1 min (32 atoms, 88 k-points, cell with vacuum) on 4 vCPUs, summing to 10 min.", "r²SCAN relaxation in a fixed cell (32 atoms, 40 k-points, cell with vacuum, 4 steps): 29 s on 16 vCPUs (AMD EPYC).", "r²SCAN single point (32 atoms, 88 k-points, cell with vacuum): 51 s on 16 vCPUs (AMD EPYC).", "Together these used 2.1 vCPU-hours.", "These runs were for 4 cuts of its faces together."]}}